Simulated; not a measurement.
{"formula": "La5InAl2", "space_group": "I4/mcm", "property": "magnetic ground state among collinear orders", "method": {"name": "r²SCAN", "program": "dft", "known_error": "On metals with no moment on V to Ni or in an f shell in our tests, it told rightly whether a magnet has a net moment or is an antiferromagnet in 4 of 7, gave moments to 7 of 18 that have no magnetic order, and made weak magnets' moments several times too large. Its competing phases and elements may have used any of our builds. Put on one zero, their energies agreed within 0.13 meV per atom in nine of ten, but about one magnetic run in fifty ended in another state."}, "notes": ["The moments are spins alone, and a site's is that within a sphere whose radius is about 0.4 of its atom's shortest bond.", "A label such as La1 counts that element's sites, in the structure's order.", "r²SCAN can give a metal moments that are too large, or that the real one lacks, and can choose the wrong order."], "caution": "Some of these results are doubtful; see the notes after them.", "values": {"magnetic_order": "ferromagnetic", "kind_of_order_is_decided_in_this_method": true, "net_moment_μB_per_formula_unit": 0.39, "magnetisation_T": 0.018, "site_moments_μB": {"La1": -0.18, "La2": 0.07}, "spin_polarisation_at_fermi_level_percent": -5, "list_of_orders": [{"order": "parallel spins", "energy_meV_per_magnetic_atom": 0}, {"order": "no moments", "energy_meV_per_magnetic_atom": 86}]}, "structure": {"cell": {"a": 8.492, "c": 14.263}, "sites": [["La", "4c", 0, 0, 0], ["La", "16l", 0.1738, 0.6738, 0.149], ["In", "4a", 0, 0, 0.25], ["Al", "8h", 0.3858, 0.8858, 0]], "relaxed_in": "r²SCAN", "starting_structure": "a calculated one from the Alexandria database"}, "ground_state": {"method": "r²SCAN", "program": "dft", "energy_above_hull_meV_per_atom": 25}, "notes_on_the_results": {"notes": ["By their coarse meshes of k-points, the list's energies can be several meV off.", "The polarisation is averaged over about 0.1 eV, and is negative since it favours the minority spin.", "This is the lowest state found from eight collinear starts. The list's distances and energies, per magnetic atom, are from rougher runs with fewer k-points, on the structure relaxed from parallel spins. With the two compared states relaxed and with the full k-points, the best other state lies 42 meV per magnetic atom higher. The atoms that count as magnetic here are 1/5 of the La."]}}